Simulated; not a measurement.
{"formula": "Ca4Ni3CoSi8O24", "space_group": "P2", "property": "relaxed structure and formation energy", "method": {"name": "r²SCAN+U (U = 2.4 eV on Ni and 2.3 eV on Co)", "program": "dft", "known_error": "On oxides and halides with a U in our tests, it missed measured formation enthalpies by 0.03 eV per atom and volumes by 1% on average. Its competing phases and elements may have used any of our builds. Put on one zero, their energies agreed within 0.13 meV per atom in nine of ten, but about one magnetic run in fifty ended in another state."}, "notes": ["A learned potential took the relaxation's first steps, and DFT finished it. No distortion of lower symmetry was looked for, except any that an order of spins or orbitals brings, so the crystal may be unstable against one.", "The hull is built from a list of measured and predicted phases of these elements, in the same method. Most of those were relaxed by a learned potential and then loosely by DFT, which in a few left the potential's cell as it was.", "The energies of the metals with a U, and of O₂, F₂ and Cl₂, each have a shift that is fitted to measured formation enthalpies.", "A label such as Ca1 counts that element's sites, in the structure's order.", "Our list of phases has no other structure of this formula, so none was compared.", "The relaxed crystal is itself among the listed phases, one from the Materials Project.", "In our tests on oxides, the gap in r²SCAN with a U missed measured ones by 0.5 eV on average, and was about as often too wide as too narrow.", "r²SCAN+U can choose the wrong magnetic order, or give one to a crystal that really has none."], "caution": "Some of these results are doubtful; see the notes after them.", "structure": {"cell": {"a": 5.24, "b": 8.91, "c": 9.759, "beta": 105.36}, "sites": [["Ca", "1a", 0, 0, 0], ["Ca", "1b", 0, 0.9042, 0.5], ["Ca", "1c", 0.5, 0.4053, 0], ["Ca", "1d", 0.5, 0.5013, 0.5], ["Ni", "1a", 0, 0.6118, 0], ["Ni", "1b", 0, 0.2947, 0.5], ["Ni", "1c", 0.5, 0.7935, 0], ["Co", "1d", 0.5, 0.1123, 0.5], ["Si", "2e", 0.1915, 0.2967, 0.212], ["Si", "2e", 0.1911, 0.6091, 0.7131], ["Si", "2e", 0.3072, 0.1101, 0.7879], ["Si", "2e", 0.3088, 0.7946, 0.2864], ["O", "2e", 0.1071, 0.2217, 0.8525], ["O", "2e", 0.1089, 0.6827, 0.3509], ["O", "2e", 0.21, 0.454, 0.1385], ["O", "2e", 0.2107, 0.4518, 0.6396], ["O", "2e", 0.2186, 0.1161, 0.6174], ["O", "2e", 0.2232, 0.789, 0.1157], ["O", "2e", 0.2756, 0.292, 0.3827], ["O", "2e", 0.2768, 0.6157, 0.8838], ["O", "2e", 0.2902, 0.9519, 0.3597], ["O", "2e", 0.2905, 0.9523, 0.8613], ["O", "2e", 0.3935, 0.1848, 0.1491], ["O", "2e", 0.3912, 0.7213, 0.6491]], "relaxed_in": "r²SCAN+U (U = 2.4 eV on Ni and 2.3 eV on Co)", "before_relaxation": {"source": "a calculated one from the Materials Project", "space_group": "P2", "cell": {"a": 5.309, "b": 8.999, "c": 9.859, "beta": 105.22}, "sites": [["Ca", "1a", 0, 0, 0], ["Ca", "1b", 0, 0.906, 0.5], ["Ca", "1c", 0.5, 0.4057, 0], ["Ca", "1d", 0.5, 0.4999, 0.5], ["Ni", "1a", 0, 0.6117, 0], ["Ni", "1b", 0, 0.2938, 0.5], ["Ni", "1c", 0.5, 0.7939, 0], ["Co", "1d", 0.5, 0.1102, 0.5], ["Si", "2e", 0.1915, 0.2962, 0.2133], ["Si", "2e", 0.1917, 0.6098, 0.7135], ["Si", "2e", 0.3078, 0.1097, 0.787], ["Si", "2e", 0.3081, 0.7953, 0.2862], ["O", "2e", 0.1067, 0.2219, 0.8495], ["O", "2e", 0.1068, 0.6838, 0.3492], ["O", "2e", 0.209, 0.4521, 0.1372], ["O", "2e", 0.2089, 0.4537, 0.6372], ["O", "2e", 0.2202, 0.1147, 0.6163], ["O", "2e", 0.2232, 0.7909, 0.1156], ["O", "2e", 0.2757, 0.2918, 0.3841], ["O", "2e", 0.2768, 0.6148, 0.8842], ["O", "2e", 0.2903, 0.9516, 0.3621], ["O", "2e", 0.2912, 0.9536, 0.8629], ["O", "2e", 0.3933, 0.1838, 0.151], ["O", "2e", 0.3932, 0.7218, 0.6508]]}}, "values": {"formation_energy_eV_per_atom": -2.883, "energy_above_hull_meV_per_atom": 0, "band_gap_eV": 3.83, "density_g_per_cm3": 3.79, "volume_Å3_per_atom": 10.98, "magnetic_order": "ferrimagnetic", "kind_of_order_is_decided_in_this_method": true, "net_moment_μB_per_formula_unit": 1.0, "dimensions_of_bonding": 3, "is_polar": true, "nearest_neighbours_Å": {"Si–O": 1.59, "Ni–O": 2.06, "Co–O": 2.08, "Ca–O": 2.33}, "neighbours": {"Ca1, Ca2, Ca3 and Ca4": "8 O at 2.33 to 2.74 Å", "Ni1, Ni2 and Ni3": "6 O at 2.06 to 2.11 Å [NiO₆ octahedron, angles 82 to 94°]", "Co": "6 O (2 at 2.08, 2 at 2.09 and 2 at 2.13 Å) [CoO₆ octahedron, angles 83 to 94°]", "Si1, Si2, Si3 and Si4": "4 O at 1.59 to 1.68 Å [SiO₄ tetrahedron, angles 104 to 118°]", "O1, O2, O11 and O12": "2 Si at 1.66 to 1.68 Å (135 to 136° apart) and 2 Ca at 2.59 to 2.74 Å", "O3, O4 and O10": "1 Si at 1.59 Å, 1 Ni at 2.06 Å (Si–O–Ni 144 to 145°) and 1 Ca at 2.33 Å", "O5 and O7": "1 Si at 1.61 Å, 1 Co at 2.09 to 2.13 Å, 1 Ni at 2.07 to 2.11 Å and 1 Ca at 2.34 Å", "O6 and O8": "1 Si at 1.61 Å, 2 Ni at 2.06 to 2.11 Å and 1 Ca at 2.34 Å", "O9": "1 Si at 1.59 Å, 1 Co at 2.08 Å (Si–O–Co 145°) and 1 Ca at 2.34 Å"}, "shortest_distances_of_other_pairs_Å": {"Ni–Ni": 3.08, "Ni–Co": 3.08, "Si–Si": 3.1, "Ca–Si": 3.1, "Ca–Ni": 3.2, "Ni–Si": 3.21, "Ca–Co": 3.21, "Co–Si": 3.23}, "lowest_mixture_of_other_formulas": [{"formula": "CaNiSi2O6", "space_group": "C2/c", "share_of_atoms": 0.667, "formation_energy_eV_per_atom": -2.882, "structure_is_from": "the Materials Project"}, {"formula": "Ca4NiCo3Si8O24", "space_group": "P1", "share_of_atoms": 0.333, "formation_energy_eV_per_atom": -2.885, "structure_is_from": "the Materials Project"}], "energy_above_that_mixture_meV_per_atom": 0}, "notes_on_the_results": {"notes": ["Through their 8 O, Ca1 and Ca3 each share edges with 2 Ca, 3 Ni and 4 Si, and corners with 4 Si. Through its 8 O, Ca2 shares edges with 2 Ca, 1 Ni, 2 Co and 4 Si, and corners with 4 Si. Through its 8 O, Ca4 shares edges with 2 Ca, 2 Ni, 1 Co and 4 Si, and corners with 4 Si. Through their 6 O, Ni1 and Ni3 each share edges with 3 Ca and 2 Ni, and corners with 6 Si. Through its 6 O, Ni2 shares edges with 3 Ca and 2 Co, and corners with 6 Si. Through its 6 O, Co shares edges with 3 Ca and 2 Ni, and corners with 6 Si. Through their 4 O, Si1, Si3 and Si4 each share edges with 2 Ca, and corners with 2 Ca, 2 Ni, 1 Co and 2 Si (Si–O–Si 135 to 136°). Through its 4 O, Si2 shares edges with 2 Ca, and corners with 2 Ca, 3 Ni and 2 Si (Si–O–Si 135°).", "The formation energy is relative to fcc Ca, Ni's fitted energy, Co's fitted energy, diamond Si and O₂'s fitted energy.", "Occupations of the d shells' natural orbitals, out of 1 for each spin, with U = 2.3 eV on Co and 2.4 eV on Ni: Ni1, majority 1.00 × 5 and minority 1.00 × 3, 0.13, 0.12; Ni2, majority 1.00 × 5 and minority 1.00 × 3, 0.13, 0.12; Ni3, majority 1.00 × 5 and minority 1.00 × 3, 0.13, 0.12; Co, majority 1.00 × 3, 0.99 × 2 and minority 0.99 × 2, 0.11 × 2, 0.03.", "The electrons with a U may settle in several states, and this is the lowest that a search found in this cell.", "Whether the band gap is direct is left open, since the calculated cell is nearly 2 copies of a smaller one, whose bands it folds together."]}, "run_times": {"relaxation_and_ground_state": ["The learned potential PET-OMat, first guess at the structure, which DFT may not use (40 atoms): 22 s on 4 vCPUs (Intel Xeon).", "r²SCAN+U single point, 44 runs (spin-polarised): from 17 s (40 atoms, 24 k-points, light settings) to 3.3 min (80 atoms, 56 k-points) on 16 vCPUs (AMD EPYC), summing to 28 min.", "r²SCAN+U single point (40 atoms, 24 k-points, light settings): 36 s on 4 vCPUs (AMD EPYC).", "r²SCAN+U search for the lowest filling of the orbitals, 2 runs (40 atoms, 6 k-points, spin-polarised, light settings): 52 s to 9.1 min each on 4 vCPUs (AMD EPYC).", "r²SCAN+U relaxation (40 atoms, 24 k-points, spin-polarised, 5 steps): 39 s on 16 vCPUs (AMD EPYC).", "r²SCAN+U single point with band energies, 2 runs (40 atoms, 112 k-points, spin-polarised): 81 s (bands at 36 k-points) and 2.1 min (bands at 67 k-points) on 16 vCPUs (AMD EPYC).", "Together these used 9.2 vCPU-hours."]}}